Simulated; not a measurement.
{"formula": "Sr3AlO4F", "space_group": "I4/mcm", "property": "electronic permittivity and Born charges", "method": {"name": "HSE06 perturbation theory, with the ions held, on the structure from r²SCAN", "program": "dft", "known_error": "In our tests of HSE06 on 19 crystals without moments, the electronic permittivity was typically 2% from the measured one, and at worst 35% too low."}, "notes": ["The indices and the reflectance, at normal incidence, hold well below the gap and above the vibrations, and the polarisability is by Clausius and Mossotti's relation. A single permittivity is a mean over directions, and the single index and the reflectance follow from the mean electronic permittivity. The principal indices are listed lowest first, and the birefringence is their spread.", "Tensors have x along a and y in the plane of a and b, and a Born tensor is that of the atom at its site's listed position, with a row for each direction of the field. An element's sites are numbered in the structure's order.", "The structure's stability wasn't tested in HSE06.", "The remaining notes are on the crystal's structure and ground state.", "The gap in r²SCAN is typically 20 to 30% too narrow, by our tests."], "structure": {"cell": {"a": 6.754, "c": 11.158}, "sites": [["Sr", "4a", 0, 0, 0.25], ["Sr", "8h", 0.1678, 0.6678, 0], ["Al", "4b", 0, 0.5, 0.25], ["O", "16l", 0.1426, 0.6426, 0.3517], ["F", "4c", 0, 0, 0]], "relaxed_in": "r²SCAN", "starting_structure": "a calculated one from the Materials Project"}, "values": {"electronic_permittivity": 3.09, "refractive_index": 1.76, "principal_refractive_indices": [1.754, 1.759, 1.759], "birefringence": 0.006, "reflectance_below_the_gap": 0.075, "electronic_polarisability_Å3_per_formula_unit": 12.5, "electronic_permittivity_tensor": [[3.1, 0, 0], [0, 3.1, 0], [0, 0, 3.08]], "born_charges_e": [{"site": "Sr1", "mean": 2.49, "tensor": [[2.6, 0, 0], [0, 2.6, 0], [0, 0, 2.26]]}, {"site": "Sr2", "mean": 2.45, "tensor": [[2.42, 0.25, 0], [0.25, 2.42, 0], [0, 0, 2.51]]}, {"site": "Al", "mean": 2.42, "tensor": [[2.27, 0, 0], [0, 2.27, 0], [0, 0, 2.73]]}, {"site": "O", "mean": -2.11, "tensor": [[-2.07, -0.19, -0.19], [-0.19, -2.07, -0.19], [-0.17, -0.17, -2.2]]}, {"site": "F", "mean": -1.36, "tensor": [[-1.45, -0.02, 0], [0.02, -1.45, 0], [0, 0, -1.19]]}]}, "ground_state": {"method": "r²SCAN", "program": "dft", "energy_above_hull_meV_per_atom": 0, "magnetic_order": "none"}, "run_times": {"this_property": ["HSE06 single point (18 atoms, 16 k-points): 13 s on 16 vCPUs (AMD EPYC).", "HSE06 DFPT permittivity and Born charges with their ground state (18 atoms, 16 k-points): 91 s on 16 vCPUs (AMD EPYC).", "Together these used 28 vCPU-minutes."]}}